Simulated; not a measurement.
{"formula": "KLi2As", "space_group": "Pmmn", "property": "lattice thermal conductivity", "of": {"temperature_K": 300}, "method": {"name": "the phonons' Boltzmann equation with three-phonon, four-phonon and isotope scattering, and wave-like tunnelling between branches, on forces from r²SCAN", "program": "The DFT code, phono3py 4.13 and FourPhonon 1.3, with our own scripts for the force constants", "known_error": "In our test of r²SCAN near 300 K on 44 crystals that are bonded in three dimensions, it lay typically 13% above single crystals' measured values and 50% above polycrystals', and one in ten was off by a factor of 2."}, "notes": ["The crystal is taken as perfectly ordered, and any mixing of its elements on one kind of site, as in a solid solution, would usually lower the conductivity, and greatly if their masses differ widely.", "The conductivity is a mean over directions, for the perfect lattice as it is at 0 K, whether or not that survives to this temperature.", "The force constants were fitted to the forces in 140 randomly displaced supercells, with Born charges found by perturbation theory with r²SCAN.", "The strongest bonds set the cubic forces' share, which says little of a loosely held atom.", "The carriers' medians are weighted by the heat that each mode carries, and that of the free path needn't be the product of the other two. These medians follow whichever modes still carry the heat, so more scattering can raise them.", "The carriers' speed along a direction is only its part that way, and the figures that name no direction are of the mean.", "Branches are counted from the lowest at each wavevector.", "The phonons' mesh has 1,485 wavevectors, and a listed mode's share of the heat is that of all its equivalent wavevectors together. The modes nearest Γ also stand for the longer waves that the mesh misses, so their shares, and those of the lowest frequencies, depend on the mesh.", "Tunnelling between branches is in the conductivity, and is left out of the shares of the heat and of the medians.", "Wavevectors q are in the reciprocal axes of the conventional cell.", "The remaining notes are on the crystal's structure and ground state.", "The gap in r²SCAN is typically 20 to 30% too narrow, by our tests."], "values": {"conductivity_W_per_m_K": 2.6, "conductivity_by_axis_W_per_m_K": {"a": 4.1, "b": 2.2, "c": 1.4}, "isotopically_pure_conductivity_W_per_m_K": 2.7, "conductivity_in_100_nm_grains_W_per_m_K": 2.0, "conductivity_by_axis_within_one_100_nm_grain_W_per_m_K": {"a": 3.1, "b": 1.8, "c": 1.1}, "frequency_below_which_heat_is_carried_in_100_nm_grains_cm-1": {"50%": 65, "90%": 138}, "percent_of_heat_by_the_lowest_three_branches_in_100_nm_grains": 58, "lattice_thermal_diffusivity_mm2_per_s": 1.6, "isochoric_heat_capacity_MJ_per_m3_K": 1.59, "heat_carriers": {"median_free_path_nm": 14, "median_speed_km_per_s": 2.3, "median_lifetime_ps": 5.8, "percent_of_heat_capacity_that_carries_half_the_heat": 2.0}, "heat_carriers_along_the_best_direction": {"median_speed_km_per_s": 2.1, "median_lifetime_ps": 5.6, "percent_of_heat_capacity_that_carries_half_the_heat": 1.2}, "heat_carriers_along_the_worst_direction": {"median_speed_km_per_s": 1.5, "median_lifetime_ps": 7.1, "percent_of_heat_capacity_that_carries_half_the_heat": 0.77}, "frequency_below_which_heat_is_carried_cm-1": {"50%": 54, "90%": 127}, "percent_of_heat_by_frequency_cm-1": {"0 to 25": 16, "25 to 50": 29, "50 to 75": 21, "75 to 100": 12, "100 to 125": 12, "125 to 150": 4, "150 to 175": 1, "175 to 200": 0, "200 to 225": 1, "over 225": 5}, "percent_of_heat_by_branch": {"1": 19, "2": 24, "3": 23, "4": 3, "5": 2, "6": 4, "7 to 24": 25}, "modes_that_carry_the_most_heat": [{"branch": 3, "at": "q = (1/15, 0, 0)", "equivalent_wavevectors": 2, "frequency_cm-1": 28, "speed_km_per_s": 5.5, "lifetime_ps": 52, "percent_of_heat": 3.4}, {"branch": 3, "at": "q = (1/15, 1/9, 0)", "equivalent_wavevectors": 4, "frequency_cm-1": 38, "speed_km_per_s": 5.1, "lifetime_ps": 22, "percent_of_heat": 2.3}, {"branch": 2, "at": "q = (1/15, 0, 0)", "equivalent_wavevectors": 2, "frequency_cm-1": 17, "speed_km_per_s": 3.4, "lifetime_ps": 79, "percent_of_heat": 2.0}, {"branch": 3, "at": "q = (1/15, 1/9, 1/11)", "equivalent_wavevectors": 8, "frequency_cm-1": 40, "speed_km_per_s": 4.6, "lifetime_ps": 13, "percent_of_heat": 1.9}, {"branch": 2, "at": "q = (0, 1/9, 0)", "equivalent_wavevectors": 2, "frequency_cm-1": 19, "speed_km_per_s": 3.4, "lifetime_ps": 66, "percent_of_heat": 1.9}, {"branch": 3, "at": "q = (1/15, 0, 1/11)", "equivalent_wavevectors": 4, "frequency_cm-1": 30, "speed_km_per_s": 5.0, "lifetime_ps": 19, "percent_of_heat": 1.8}, {"branch": 3, "at": "q = (0, 0, 1/11)", "equivalent_wavevectors": 2, "frequency_cm-1": 18, "speed_km_per_s": 3.6, "lifetime_ps": 51, "percent_of_heat": 1.4}, {"branch": 2, "at": "q = (1/15, 0, 1/11)", "equivalent_wavevectors": 4, "frequency_cm-1": 21, "speed_km_per_s": 3.1, "lifetime_ps": 38, "percent_of_heat": 1.4}], "heat_capacity_weighted_anharmonic_linewidth_percent_of_frequency": 2.7, "cubic_forces_at_classical_thermal_displacements_percent_of_harmonic": 23, "four_phonon_percent_of_heat_carrying_phonons_scattering": 15, "tunnelling_percent_of_conductivity": 4}, "structure": {"origin_choice": 2, "cell": {"a": 4.444, "b": 6.676, "c": 6.271}, "sites": [["K", "2a", 0.25, 0.25, 0.0989], ["Li", "4e", 0.25, 0.0546, 0.596], ["As", "2b", 0.25, 0.75, 0.3385]], "relaxed_in": "r²SCAN", "starting_structure": "a calculated one from the Materials Project"}, "ground_state": {"method": "r²SCAN", "program": "dft", "energy_above_hull_meV_per_atom": 0, "magnetic_order": "none"}, "notes_on_the_results": {"notes": ["The conductivity would be 23% higher without four-phonon scattering, and 3% lower in the relaxation-time approximation.", "Our own correction for the longest sound waves, which phono3py's mesh samples poorly, gives 9% of the conductivity.", "The grains' walls are taken to scatter every phonon. The conductivity in grains includes 0.11 W/(m K) of tunnelling, which was calculated again with the walls' scattering added to the modes' widths. The values by axis within one grain include tunnelling.", "Tunnelling isn't calculated again for the mean values without four-phonon scattering and with one isotope of each element, but is held at 0.11 W/(m K).", "By the fitted force constants, the lowest optical mode at Γ is 78 cm⁻¹, moving the atoms mostly along a, with 100% of its kinetic energy on K; and the lowest mode of the waves that double the cell, at q = (0, 0, 1/2), is 45 cm⁻¹, moving the atoms mostly along a, with 82% of its kinetic energy on As and 15% on Li. A mode can be low because its atoms are heavy, so these shares needn't show which atom is held most loosely.", "A separate calculation of its harmonic spectrum, by frozen waves, found no imaginary mode at its own wavevectors."]}, "run_times": {"this_property": ["Drawing of randomly displaced supercells: 1 s on 4 vCPUs (AMD EPYC).", "r²SCAN single point, 90 runs: from 7 s (40 atoms, 2×2×2 k-mesh) to 24 s (40 atoms, 3×3×3 k-mesh) on 16 vCPUs, summing to 16 min.", "r²SCAN single point, 54 runs: from 12 s (24 atoms, 16 k-points) to 22 s (40 atoms, 6 k-points) on 4 vCPUs (AMD EPYC), summing to 15 min.", "r²SCAN DFPT permittivity and Born charges with their ground state (8 atoms, 128 k-points, further k-points of its own for the field's response): 19 s on 16 vCPUs (AMD EPYC).", "phono3py and FourPhonon, phonon Boltzmann transport with three-phonon scattering and randomly sampled four-phonon processes, after a fit of force constants to given forces (8 atoms, 1,485 three-phonon q-points): 6.0 min on 16 vCPUs (AMD EPYC).", "Together these used 7.0 vCPU-hours."]}}